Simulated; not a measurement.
{"material": "amorphous Si₀.₆Al₀.₄O₁.₈ on monolayer MoSe₂", "family": "amorphous insulators on monolayer channels", "design": {"channel": "MoSe2", "host": "Si", "guest": "Al", "share": 0.4, "nitrogen": 0}, "what": "one cell of amorphous Si₀.₆Al₀.₄O₁.₈", "formula": "Al16O72Si24", "method": "Quenched from the melt with the learned potential PET-MAD, which also gave the vibrations, and relaxed with its cell in r²SCAN (our DFT code). The gap with vibrations is from one snapshot, so its difference from the gap at rest is noisy. A gap is at Γ. It passes over one filled level for every 20 anions, and up to as many empty ones that are spread over fewer than ten atoms. The optical permittivity is from r²SCAN in VASP.", "check_against_measurements": {"summary": "This method failed its check, against 20 barriers for holes by photoemission on MoS₂ and WS₂ of one or more layers. A change of insulator was 1.31 eV off (root mean square), where 0.5 was allowed and predicting no change gives 1.28. The values were 1.0 eV off, and the worst, one each of TiO₂ and ZnO, 2.5 eV. Three changes of channel on silica were 0.95 eV off, against 0.57. Six conduction edges by internal photoemission were from 0.4 eV too low to 1.4 eV too high. These figures are from before hydrogen was tethered to the anions in the melt. The channel's gap, which the barrier for electrons subtracts, is unchecked, as are the density, the permittivity and the bonds.", "properties": {}}, "caveats": ["By our own rule, a cell is partly crystallised if its cations' strongest Bragg peak is over half a perfect crystal's. Glassy ones have 0.15 to 0.4 of it, and some lie between.", "The hybrid's gaps of these glasses can miss those of real films by about 2 eV either way. Silica's is 9.9 eV against a measured 8.9 (Afanas'ev and Stesmans, 2000)."], "quench_ps": 13.8, "partly_crystallised": false, "density_g_cm3": 2.245, "optical_permittivity_zz": 2.175, "gap_ev": {"r2scan": 4.944, "hse06": 6.05, "dielectric_dependent_pbe0": 8.983, "dielectric_dependent_pbe0_with_vibrations": 8.829}, "cations": {"Al": {"anions_around": 4.062, "median_bond_angstrom": 1.77}, "Si": {"anions_around": 4.0, "median_bond_angstrom": 1.612}}, "largest_force_left_ev_angstrom": 0.054, "structure_from_learned_potential": {"lattice_angstrom": [[11.839, 0.0, 0.0], [0.0, 11.839, 0.0], [0.0, 0.0, 11.839]], "sites_fractional": [["Al", 0.7343, 0.5473, 0.5868], ["O", 0.7042, 0.836, 0.7999], ["Si", 0.8535, 0.3132, 0.8222], ["O", 0.2377, 0.3499, 0.1896], ["Si", 0.5443, 0.5208, 0.1281], ["Al", 0.0539, 0.3287, 0.4588], ["Al", 0.1131, 0.1929, 0.9801], ["O", 0.8677, 0.2689, 0.9479], ["O", 0.691, 0.2224, 0.6037], ["O", 0.2312, 0.5342, 0.0648], ["O", 0.7172, 0.3391, 0.7966], ["Si", 0.3516, 0.0115, 0.3262], ["Si", 0.8018, 0.1383, 0.6511], ["O", 0.6785, 0.5928, 0.84], ["O", 0.3306, 0.7233, 0.9095], ["O", 0.3164, 0.975, 0.2034], ["O", 0.2608, 0.0062, 0.4245], ["Si", 0.1509, 0.4255, 0.0993], ["O", 0.4704, 0.9571, 0.3673], ["Al", 0.9799, 0.595, 0.2214], ["O", 0.0801, 0.9489, 0.2064], ["O", 0.3949, 0.3711, 0.3681], ["Al", 0.8772, 0.5215, 0.4068], ["Si", 0.3031, 0.6089, 0.154], ["O", 0.9054, 0.901, 0.7041], ["O", 0.8364, 0.999, 0.8917], ["O", 0.4449, 0.2721, 0.9095], ["O", 0.1602, 0.0799, 0.6444], ["O", 0.201, 0.8828, 0.0209], ["O", 0.8653, 0.124, 0.5338], ["Si", 0.9853, 0.8561, 0.177], ["Si", 0.3843, 0.2466, 0.4183], ["O", 0.7356, 0.0362, 0.706], ["O", 0.0179, 0.0862, 0.0127], ["O", 0.8786, 0.8826, 0.2587], ["Si", 0.154, 0.6678, 0.6321], ["Al", 0.1452, 0.5724, 0.4007], ["O", 0.7726, 0.4861, 0.0213], ["Si", 0.9094, 0.0077, 0.0048], ["O", 0.0804, 0.7763, 0.6062], ["O", 0.643, 0.2328, 0.0214], ["O", 0.8101, 0.3035, 0.1811], ["Si", 0.2063, 0.1296, 0.7608], ["Al", 0.1927, 0.1048, 0.5067], ["O", 0.629, 0.4629, 0.2134], ["O", 0.5163, 0.2824, 0.7092], ["Al", 0.8296, 0.2608, 0.3232], ["Si", 0.3855, 0.9752, 0.8461], ["Si", 0.6661, 0.5446, 0.9628], ["Si", 0.4362, 0.2073, 0.7905], ["O", 0.1541, 0.4201, 0.3956], ["Al", 0.1923, 0.9891, 0.1218], ["O", 0.6423, 0.4408, 0.6114], ["O", 0.934, 0.8829, 0.0497], ["Si", 0.7349, 0.7413, 0.4943], ["Si", 0.63, 0.1781, 0.4764], ["Al", 0.7832, 0.2188, 0.0566], ["O", 0.2201, 0.1393, 0.084], ["Si", 0.605, 0.9471, 0.3872], ["O", 0.6901, 0.6867, 0.6212], ["O", 0.67, 0.9853, 0.2756], ["O", 0.8858, 0.1151, 0.3235], ["O", 0.8544, 0.7954, 0.5042], ["O", 0.6397, 0.8213, 0.4365], ["O", 0.3315, 0.7366, 0.1239], ["O", 0.208, 0.6196, 0.5167], ["O", 0.4995, 0.2107, 0.4807], ["O", 0.9147, 0.3635, 0.395], ["O", 0.2472, 0.5778, 0.2822], ["O", 0.1162, 0.3368, 0.0082], ["O", 0.0081, 0.9667, 0.4776], ["O", 0.274, 0.2282, 0.4915], ["O", 0.3139, 0.2145, 0.7352], ["O", 0.6402, 0.0429, 0.4823], ["Si", 0.9857, 0.4663, 0.6651], ["O", 0.4899, 0.6883, 0.7529], ["O", 0.0202, 0.7247, 0.1773], ["Si", 0.3169, 0.8169, 0.0082], ["Si", 0.7971, 0.932, 0.7773], ["O", 0.1162, 0.1941, 0.8352], ["O", 0.4097, 0.9164, 0.9698], ["O", 0.2634, 0.6887, 0.7099], ["O", 0.5526, 0.4395, 0.0054], ["O", 0.8188, 0.0745, 0.0994], ["O", 0.5999, 0.6256, 0.0558], ["O", 0.0635, 0.1762, 0.4411], ["O", 0.6985, 0.2447, 0.3835], ["O", 0.7487, 0.6064, 0.4447], ["O", 0.4209, 0.5396, 0.1762], ["O", 0.0697, 0.57, 0.6881], ["Al", 0.3192, 0.2195, 0.1626], ["Si", 0.368, 0.7412, 0.7775], ["O", 0.004, 0.5959, 0.3744], ["O", 0.2616, 0.0334, 0.8442], ["O", 0.8786, 0.2125, 0.7318], ["O", 0.4468, 0.2762, 0.1225], ["Al", 0.8078, 0.006, 0.2374], ["O", 0.8463, 0.5355, 0.2539], ["Al", 0.6325, 0.7146, 0.7627], ["Al", 0.7685, 0.4493, 0.1652], ["Si", 0.6382, 0.3306, 0.6866], ["Al", 0.2766, 0.4274, 0.3111], ["O", 0.9246, 0.4232, 0.7813], ["O", 0.3666, 0.1593, 0.3028], ["O", 0.3848, 0.8764, 0.7522], ["O", 0.8791, 0.5094, 0.577], ["Al", 0.9668, 0.8597, 0.5772], ["O", 0.4743, 0.0763, 0.8118], ["O", 0.0432, 0.3653, 0.5976], ["Si", 0.9577, 0.0836, 0.4421], ["Si", 0.5253, 0.2954, 0.0154], ["O", 0.0483, 0.478, 0.1683]]}, "structure_after_r2scan": {"lattice_angstrom": [[11.91, -0.314, -0.126], [-0.314, 11.644, 0.292], [-0.126, 0.292, 12.056]], "sites_fractional": [["Al", 0.7451, 0.5496, 0.5809], ["O", 0.7132, 0.8223, 0.7999], ["Si", 0.8484, 0.3105, 0.8188], ["O", 0.2308, 0.344, 0.1982], ["Si", 0.5457, 0.5225, 0.1263], ["Al", 0.0536, 0.3321, 0.4634], ["Al", 0.1139, 0.19, 0.9806], ["O", 0.856, 0.2712, 0.946], ["O", 0.6903, 0.2168, 0.6017], ["O", 0.2304, 0.5339, 0.0696], ["O", 0.7159, 0.3352, 0.7858], ["Si", 0.3463, 0.006, 0.3352], ["Si", 0.8021, 0.1364, 0.6487], ["O", 0.6752, 0.5823, 0.8396], ["O", 0.3262, 0.7276, 0.9051], ["O", 0.3108, 0.9666, 0.2159], ["O", 0.2566, 0.9979, 0.4315], ["Si", 0.1474, 0.4209, 0.1043], ["O", 0.4666, 0.9553, 0.374], ["Al", 0.9815, 0.5849, 0.2197], ["O", 0.076, 0.9421, 0.2002], ["O", 0.3955, 0.3705, 0.3654], ["Al", 0.8823, 0.5236, 0.4073], ["Si", 0.3097, 0.6078, 0.1533], ["O", 0.917, 0.9069, 0.7201], ["O", 0.8244, 0.0012, 0.8923], ["O", 0.4518, 0.2803, 0.8997], ["O", 0.1545, 0.082, 0.6469], ["O", 0.2055, 0.8794, 0.0235], ["O", 0.8696, 0.1312, 0.5361], ["Si", 0.9727, 0.8527, 0.1754], ["Si", 0.3858, 0.2419, 0.4176], ["O", 0.7391, 0.023, 0.6968], ["O", 0.0048, 0.0927, 0.0109], ["O", 0.8734, 0.879, 0.2599], ["Si", 0.1584, 0.677, 0.6276], ["Al", 0.1556, 0.5797, 0.3978], ["O", 0.7712, 0.4891, 0.0276], ["Si", 0.8949, 0.0117, 0.0062], ["O", 0.0825, 0.7847, 0.6169], ["O", 0.6353, 0.2363, 0.0302], ["O", 0.8076, 0.3016, 0.1825], ["Si", 0.206, 0.1289, 0.7605], ["Al", 0.1859, 0.0941, 0.5083], ["O", 0.6262, 0.4596, 0.2124], ["O", 0.514, 0.2893, 0.6955], ["Al", 0.8316, 0.2612, 0.3241], ["Si", 0.3899, 0.9789, 0.8398], ["Si", 0.6661, 0.5453, 0.9658], ["Si", 0.436, 0.2172, 0.7845], ["O", 0.1612, 0.4251, 0.4058], ["Al", 0.1949, 0.978, 0.1254], ["O", 0.6526, 0.436, 0.5923], ["O", 0.9156, 0.8835, 0.0527], ["Si", 0.738, 0.7493, 0.497], ["Si", 0.631, 0.1778, 0.4745], ["Al", 0.7763, 0.2219, 0.0588], ["O", 0.2173, 0.1329, 0.0855], ["Si", 0.6013, 0.9473, 0.3888], ["O", 0.6922, 0.681, 0.6194], ["O", 0.6667, 0.9872, 0.2783], ["O", 0.8824, 0.1132, 0.3288], ["O", 0.8512, 0.8183, 0.5199], ["O", 0.6379, 0.82, 0.4382], ["O", 0.3421, 0.7378, 0.1175], ["O", 0.2052, 0.6461, 0.5086], ["O", 0.5025, 0.2074, 0.4766], ["O", 0.9182, 0.3635, 0.3975], ["O", 0.2556, 0.5778, 0.2806], ["O", 0.1149, 0.334, 0.0125], ["O", 0.0161, 0.9777, 0.4898], ["O", 0.2794, 0.2168, 0.4919], ["O", 0.3121, 0.2218, 0.7338], ["O", 0.6416, 0.0412, 0.481], ["Si", 0.9895, 0.4634, 0.6608], ["O", 0.4898, 0.6884, 0.7582], ["O", 0.0057, 0.7213, 0.1713], ["Si", 0.3187, 0.8182, 0.0026], ["Si", 0.8021, 0.9282, 0.7805], ["O", 0.1242, 0.1882, 0.8393], ["O", 0.4131, 0.9213, 0.9646], ["O", 0.2699, 0.6916, 0.7041], ["O", 0.5504, 0.443, 0.0073], ["O", 0.8108, 0.0741, 0.1002], ["O", 0.6069, 0.6297, 0.0524], ["O", 0.0656, 0.1832, 0.4393], ["O", 0.7018, 0.2496, 0.3838], ["O", 0.7633, 0.6203, 0.4445], ["O", 0.4245, 0.539, 0.172], ["O", 0.0783, 0.5681, 0.6801], ["Al", 0.3117, 0.2176, 0.1669], ["Si", 0.372, 0.7436, 0.7773], ["O", 0.0137, 0.5923, 0.3679], ["O", 0.265, 0.0263, 0.835], ["O", 0.8735, 0.2093, 0.7355], ["O", 0.4342, 0.2755, 0.1127], ["Al", 0.8043, 0.0032, 0.2395], ["O", 0.8455, 0.5297, 0.2584], ["Al", 0.634, 0.7044, 0.7583], ["Al", 0.7634, 0.4472, 0.1686], ["Si", 0.6404, 0.3273, 0.675], ["Al", 0.274, 0.4232, 0.3157], ["O", 0.9255, 0.4224, 0.7754], ["O", 0.3635, 0.1564, 0.3051], ["O", 0.3959, 0.8816, 0.75], ["O", 0.8862, 0.5092, 0.5708], ["Al", 0.9712, 0.8691, 0.5947], ["O", 0.4771, 0.0869, 0.8066], ["O", 0.0412, 0.3613, 0.5994], ["Si", 0.9567, 0.0895, 0.4471], ["Si", 0.5198, 0.2966, 0.0138], ["O", 0.0469, 0.4698, 0.1701]]}, "run_times": ["r²SCAN and HSE06 on the channel in our DFT code, 2 runs (3 to 12 atoms): 10 to 58 s each on 16 vCPUs (AMD EPYC).", "melt, quench and vibrations of the glass with PET-MAD, 6 runs (112 atoms): 2,626 to 3,510 s each on 4 vCPUs (AMD EPYC).", "r²SCAN relaxation of the glass in our DFT code, 6 runs (112 atoms): 91 to 248 s each on 16 vCPUs (AMD EPYC, Intel Xeon).", "levels of the glass in our DFT code, once with HSE06 and twice with dielectric-dependent PBE0, 6 runs (112 atoms): 170 to 353 s each on 16 vCPUs (AMD EPYC, Intel Xeon).", "melt and quench of the film with PET-MAD, 16 runs (152 atoms): 1,633 to 2,027 s each on 4 vCPUs (AMD EPYC).", "relaxation of the sheet on the film with PET-MAD and D3, 16 runs (188 atoms): 135 to 854 s each on 4 vCPUs (AMD EPYC, Intel Xeon).", "r²SCAN+rVV10 relaxation of the stack in our DFT code, 16 runs (188 atoms): 65 to 359 s each on 16 vCPUs (AMD EPYC, Intel Xeon)."]}